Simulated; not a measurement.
{"formula": "C15H13N3OS2", "space_group": "P-1", "property": "Bader charges", "method": {"name": "r²SCAN+rVV10, with Bader's analysis of the density", "program": "our DFT code", "known_error": "In our tests on over 100 crystals, our DFT code's and VASP's mean charges of an element differed by 0.01 e in the median, and by about 0.3 e at most, in perchlorates, where our DFT code's match a calculation with all the electrons."}, "notes": ["Sites are numbered by element in the order of the structure's list, and are given only where an element's atoms differ by 0.05 e or more.", "A Bader charge is not an oxidation state: in a salt it's usually smaller, and in an alloy it also counts how the atoms share the space.", "Our own script averages the atoms' charges, and gives any maximum of the density on a bond between two like atoms of a non-metal or metalloid to those atoms.", "The remaining notes are on the crystal's structure and ground state.", "In a crystal of molecules, the gap in r²SCAN+rVV10 was typically 35 to 45% narrower than by G₀W₀ in our tests."], "structure": {"cell": {"a": 8.117, "b": 8.987, "c": 10.934, "alpha": 73.78, "beta": 89.37, "gamma": 69.23}, "sites": [["C", "2i", 0.0339, 0.2305, 0.4723], ["C", "2i", 0.0413, 0.3022, 0.6717], ["C", "2i", 0.1085, 0.2474, 0.1302], ["C", "2i", 0.1073, 0.7377, 0.294], ["C", "2i", 0.1109, 0.2848, 0.5553], ["C", "2i", 0.1146, 0.8076, 0.4921], ["C", "2i", 0.1215, 0.1276, 0.0682], ["C", "2i", 0.1836, 0.7928, 0.3766], ["C", "2i", 0.2127, 0.5866, 0.9241], ["C", "2i", 0.2651, 0.3835, 0.6864], ["C", "2i", 0.2864, 0.0045, 0.0771], ["C", "2i", 0.3511, 0.4279, 0.9101], ["C", "2i", 0.4036, 0.127, 0.2061], ["C", "2i", 0.4295, 0.0038, 0.146], ["C", "2i", 0.4484, 0.8716, 0.7144], ["H", "2i", 0.007, 0.1336, 0.0152], ["H", "2i", 0.035, 0.5349, 0.83], ["H", "2i", 0.089, 0.218, 0.3835], ["H", "2i", 0.1615, 0.723, 0.2052], ["H", "2i", 0.1766, 0.8509, 0.555], ["H", "2i", 0.2988, 0.8249, 0.3508], ["H", "2i", 0.3025, 0.9093, 0.0301], ["H", "2i", 0.3047, 0.3242, 0.9366], ["H", "2i", 0.3194, 0.9401, 0.7406], ["H", "2i", 0.4727, 0.3982, 0.9687], ["H", "2i", 0.4543, 0.9305, 0.613], ["H", "2i", 0.4398, 0.0896, 0.8469], ["H", "2i", 0.4597, 0.7443, 0.7242], ["O", "2i", 0.2514, 0.6748, 0.9773], ["N", "2i", 0.0474, 0.6187, 0.8731], ["N", "2i", 0.1306, 0.36, 0.7428], ["N", "2i", 0.2452, 0.2475, 0.1974], ["S", "2i", 0.2968, 0.3396, 0.5399], ["S", "2i", 0.4158, 0.447, 0.7485]], "relaxed_in": "r²SCAN+rVV10", "starting_structure": "a measured one from the Crystallography Open Database"}, "values": {"mean_charges_e": {"C": 0.22, "H": 0.11, "O": -1.23, "N": -1.31, "S": 0.23}, "charges_of_unlike_sites_e": {"C1": 0.0, "C2": 0.45, "C3": 0.97, "C4": -0.01, "C5": -0.23, "C6": -0.03, "C7": 0.0, "C8": -0.03, "C9": 1.54, "C10": 0.36, "C11": -0.04, "C12": -0.14, "C13": 0.56, "C14": -0.04, "C15": -0.02, "H1": 0.11, "H2": 0.49, "H3": 0.09, "H4": 0.08, "H5": 0.05, "H6": 0.05, "H7": 0.09, "H8": 0.1, "H9": 0.03, "H10": 0.15, "H11": 0.03, "H12": 0.06, "H13": 0.05, "N1": -1.35, "N2": -1.29, "N3": -1.3, "S1": 0.25, "S2": 0.2}, "mean_basin_volumes_Å3": {"C": 9.9, "H": 6.2, "O": 18.6, "N": 15.2, "S": 26.6}}, "ground_state": {"method": "r²SCAN+rVV10", "program": "our DFT code", "energy_above_hull_meV_per_atom": 199, "magnetic_order": "none"}, "notes_on_the_results": {"notes": ["The basins leave out 3% of the cell, where the density is under 0.001 electrons per bohr³."]}, "run_times": {"this_property": ["Our DFT code, r²SCAN+rVV10 single point with Bader charges (68 atoms, 60 k-points): 61 s on 16 vCPUs (Intel Xeon)."]}}